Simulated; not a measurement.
{"formula": "Mo3Cr3Ge2", "space_group": "Pmm2", "property": "magnetic moments under pressure", "method": {"name": "r²SCAN, from cells of slightly less and more volume with the shape and atoms relaxed, at 0 K", "program": "dft", "known_error": "In our tests of r²SCAN on three strongly magnetic metals, the net moment's fall with pressure was within 12% of the measured one in two of them, but three times too small in YFe₂, and in 29 crystals whose d ln m/d ln V was 1 or more, another meta-GGA found no magnetic order in half, and typically differed by a factor of two in the rest."}, "notes": ["r²SCAN can give V, Cr or Mn moments that are too large, or that the real metal lacks, and may then make it far too soft. In one test, on ten metals in which a third or more of the atoms were of those elements and had at least 1 μB, three bulk moduli were 24 to 43% below the measured ones, and the rest within 18%.", "The remaining notes are on the crystal's structure and ground state.", "r²SCAN puts the magnetic metals Cr, Fe and Co too low in energy beside many of their compounds, so one that has been made can seem unstable, most of all where that element is among its competing phases.", "r²SCAN can give a metal moments that are too large, or that the real one lacks, and can choose the wrong order."], "caution": "The crystal's structure or ground state is in some doubt; see the notes after the results.", "structure": {"cell": {"a": 4.759, "b": 4.916, "c": 4.811}, "sites": [["Mo", "1a", 0, 0, 0], ["Mo", "2h", 0.5, 0.2514, 0.2447], ["Cr", "1a", 0, 0, 0.5056], ["Cr", "2f", 0.248, 0.5, 0.7485], ["Ge", "1b", 0, 0.5, 0.2526], ["Ge", "1c", 0.5, 0, 0.7388]], "relaxed_in": "r²SCAN", "starting_structure": "a calculated one from the Open Quantum Materials Database"}, "values": {"log_moment_slope_with_log_volume": 3.47, "hydrostatic_bulk_modulus_GPa": 164}, "ground_state": {"method": "r²SCAN", "program": "dft", "energy_above_hull_meV_per_atom": 75, "magnetic_order": "ferrimagnetic", "kind_of_order_is_decided_in_this_method": false}, "notes_on_the_results": {"notes": ["With 2% less and more volume (steps of 0.02 in ln V), and the shape and atoms relaxed, in the same magnetic order, the pressure changes by +3.44 and −3.12 GPa, which is a bulk modulus of 164 GPa. Each 1% of volume changes a by 0.30%, b by 0.34% and c by 0.36%.", "The integral of the spin density's size, which is 1.01 μB per atom, changes by −7.25% when squeezed and by +6.64% when stretched, so d ln m/d ln V is 3.47. The net moment changes by −0.148 and +0.140 μB per formula unit.", "The remaining notes are on the crystal's structure and ground state.", "The magnetic order is undecided, since most of the net moment is that of Cr spins, alone or in chains or layers, on which the other spins' couplings largely cancel, and no order was obtained that differs only in that these alternate.", "In its magnetic order, a distortion shifts atoms by up to 0.02 Å, which is averaged out in the structure that is given."]}, "run_times": {"this_property": ["r²SCAN relaxation in a fixed cell, 7 runs (8 atoms, 770 k-points, spin-polarised): from 45 s (2 steps) to 2.3 min (4 steps) on 16 vCPUs, summing to 9.8 min."]}}